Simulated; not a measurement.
{"material": "Ga0.75Sc0.25N with Al on 50% of the cation sites, stress-free", "wanted": "its permittivity, stiffness and piezoelectric constants", "series": ["Ga0.75Sc0.25N with n Al on cation sites, in a cell of 48 formula units, stress-free: the number n changes"], "method": "Plane-wave PAW DFT in our DFT code, at 0 K, in a neutral periodic cell of 48 formula units, Al24Sc12Ga12N48, with a smooth cutoff centred at 570 eV (510 in HSE06). Structures were searched with the learned potential PET-MAD, and relaxed on the forces of r²SCAN+rVV10. The cations are in one fixed quasi-random arrangement. The cell's a and c are relaxed, and it keeps its hexagonal shape. Values in r²SCAN, PBEsol, LDA and HSE06 are each relaxed again in that functional, on its own lattice. Gaps are between the last filled and the first empty level on four k-points that include Γ, after a search for lower electronic states. Optical permittivities and Born charges are by perturbation theory, on k-points that our DFT code refines. The ions' harmonic response, the stiffness and the Berry phases are by finite differences on a shifted 2×2×2 k-mesh, and in HSE06 on those four points.", "definitions": "Permittivities are relative and at fixed strain, stiffnesses are at fixed field, and piezoelectric constants are the proper ones. All are those of one domain, with no part from moving walls, hopping defects or a change of phase. Axis 3 is c, from a cation to the anion that it bonds along c, and the tensors are averaged about it. d33f = e33/C33 and e31f = e31 − e33·C13/C33 are a clamped film's, kt² = e33²/(e33² + ε₀·ε33·C33), and the sound speed is the longitudinal one at open circuit. The effective polar frequency is that at which one vibration with all the Born charges' strength would give the ions' part of the permittivity. The shifts are means along axis 3, for a field or a strain along it, and linearity is tested only there. Coordinations are Hoppe's effective ones.", "known_errors": ["Mean errors of r²SCAN+rVV10 against measurements at room temperature, with marks that were set beforehand: undoped wurtzites' stiffness, 5% on 15 values (mark 10%); undoped wurtzites' piezoelectric constants, 17% on 6 values (mark 20%); undoped wurtzites' static permittivity, 8% on 5 values (mark 15%); d33 in wurtzite alloys other than AlScN, 57% on 4 values (mark 30%), which misses; their gain in d33, 37% on 6 changes with doping (mark 50%); wurtzites' optical permittivity, 12% on 11 values (mark 10%) and 37% on 5 changes with doping (mark 50%), which misses.", "For GaN alone, the sizes were off by these amounts: static permittivity +0 to +1% (2 values); stiffness −2 to +5% (5 values); optical permittivity +1% (1 value).", "Most alloys' measured values are films' or resonators', and laboratories differ by up to about half, so that error may not all be the method's. Strained films, GaN's piezoelectric constants and hosts other than AlN, GaN and ZnO weren't checked against measurements.", "Against denser k-meshes, in three alloys, the semilocal permittivities, stiffnesses and e33 moved by 0.2% at most, and the shears' e by under 2%.", "In 8 polar cells VASP, along our DFT code's patterns of shifts, differed on average by 12.6% in the ions' part of ε33, 1.2% in e33 and 0.3% in C33.", "In 12 nitride alloys, the standard deviation between two or three quasi-random arrangements was 0 to 8% in e33, 1 to 12% in d33f and 0 to 5% in ε33."], "phases": {"wurtzite": {"static_permittivity_33": {"r²SCAN+rVV10": 12.22, "r²SCAN": 12.25, "PBEsol": 12.99, "LDA": 12.71, "HSE06": 12.01}, "static_permittivity_11": {"r²SCAN+rVV10": 9.49, "r²SCAN": 9.54, "PBEsol": 10.06, "LDA": 9.83, "HSE06": 9.28}, "optical_permittivity_33": {"r²SCAN+rVV10": 5.26, "r²SCAN": 5.24, "PBEsol": 5.74, "LDA": 5.66, "HSE06": 5.0}, "optical_permittivity_11": {"r²SCAN+rVV10": 5.07, "r²SCAN": 5.06, "PBEsol": 5.5, "LDA": 5.43, "HSE06": 4.83}, "e33_C_per_m2": {"r²SCAN+rVV10": 2.0, "r²SCAN": 1.92, "PBEsol": 2.05, "LDA": 2.17, "HSE06": 1.98}, "e31_C_per_m2": {"r²SCAN+rVV10": -0.65, "r²SCAN": -0.62, "PBEsol": -0.66, "LDA": -0.7, "HSE06": -0.63}, "e15_C_per_m2": {"r²SCAN+rVV10": -0.27, "r²SCAN": -0.26, "PBEsol": -0.28, "LDA": -0.3, "HSE06": -0.27}, "d33_pm_per_V": {"r²SCAN+rVV10": 12.3, "r²SCAN": 11.5, "PBEsol": 14.1, "LDA": 14.7, "HSE06": 12.1}, "d31_pm_per_V": {"r²SCAN+rVV10": -4.7, "r²SCAN": -4.4, "PBEsol": -5.4, "LDA": -5.6, "HSE06": -4.5}, "d15_pm_per_V": {"r²SCAN+rVV10": -2.9, "r²SCAN": -2.7, "PBEsol": -3.2, "LDA": -3.3, "HSE06": -2.7}, "d33f_pm_per_V": {"r²SCAN+rVV10": 7.75, "r²SCAN": 7.4, "PBEsol": 8.6, "LDA": 8.78, "HSE06": 7.68}, "e31f_C_per_m2": {"r²SCAN+rVV10": -1.62, "r²SCAN": -1.52, "PBEsol": -1.71, "LDA": -1.85, "HSE06": -1.59}, "thickness_coupling_kt2_percent": {"r²SCAN+rVV10": 12.5, "r²SCAN": 11.6, "PBEsol": 13.3, "LDA": 14.5, "HSE06": 12.5}, "C33_GPa": {"r²SCAN+rVV10": 258, "r²SCAN": 260, "PBEsol": 238, "LDA": 247, "HSE06": 258}, "C11_GPa": {"r²SCAN+rVV10": 322, "r²SCAN": 320, "PBEsol": 303, "LDA": 319, "HSE06": 325}, "C12_GPa": {"r²SCAN+rVV10": 148, "r²SCAN": 144, "PBEsol": 143, "LDA": 153, "HSE06": 146}, "C13_GPa": {"r²SCAN+rVV10": 126, "r²SCAN": 123, "PBEsol": 123, "LDA": 131, "HSE06": 125}, "C44_GPa": {"r²SCAN+rVV10": 96, "r²SCAN": 96, "PBEsol": 89, "LDA": 92, "HSE06": 98}, "sound_speed_along_c_km_per_s": {"r²SCAN+rVV10": 8.52, "r²SCAN": 8.52, "PBEsol": 8.24, "LDA": 8.33, "HSE06": 8.53}, "gap_eV": {"r²SCAN+rVV10": 3.82, "r²SCAN": 3.84, "PBEsol": 3.27, "LDA": 3.45, "HSE06": 4.59}, "lattice_constants_A": {"r²SCAN+rVV10": [3.236, 5.065], "r²SCAN": [3.24, 5.077], "PBEsol": [3.239, 5.064], "LDA": [3.214, 5.017], "HSE06": [3.238, 5.067]}, "what_explains_them_in_r²SCAN+rVV10": {"c_over_a": 1.565, "mean_u": 0.3883, "least_and_most_buckling_of_a_column_A": [0.39, 0.66], "volume_per_cation_site_A3": 22.96, "density_g_per_cm3": 4.063, "by_element": {"Al": {"coordination": 4.0, "bond_A": 1.902, "bader_charge_e": 2.5, "born_charge_11_33_e": [2.63, 2.75], "shift_against_N_pm_per_MV_per_cm": 0.24, "shift_against_N_pm_per_percent_of_strain": 0.88}, "Ga": {"coordination": 4.0, "bond_A": 1.955, "bader_charge_e": 1.64, "born_charge_11_33_e": [2.63, 2.74], "shift_against_N_pm_per_MV_per_cm": 0.27, "shift_against_N_pm_per_percent_of_strain": 0.98}, "Sc": {"coordination": 4.0, "bond_A": 2.074, "bader_charge_e": 1.89, "born_charge_11_33_e": [2.99, 3.28], "shift_against_N_pm_per_MV_per_cm": 0.43, "shift_against_N_pm_per_percent_of_strain": 2.37}, "N": {"coordination": 3.8, "bond_A": 1.945, "bader_charge_e": -2.13, "born_charge_11_33_e": [-2.72, -2.88]}}, "largest_shear_stress_that_the_held_shape_leaves_GPa": 0.8, "effective_polar_frequency_11_33_per_cm": [597, 503], "ions'_part_of_the_permittivity_33": {"linear": 6.95, "between fields of ±1 MV/cm": 6.96}, "with_the_ions_clamped": {"e33_C_per_m2": -0.64, "C33_GPa": 388}, "ions'_part_of_e33_C_per_m2": {"linear": 2.64, "between strains of ±0.5%": 2.64}}}}, "changes": {"from": "GaN with Sc on 25% of the cation sites, stress-free", "the wurtzite phase's static permittivity along c": {"r²SCAN+rVV10": -0.28, "r²SCAN": -0.32, "PBEsol": -0.22, "LDA": -0.11, "HSE06": -0.12, "methods_agree_on_the_sign": "yes"}, "the wurtzite phase's e33, in C/m²": {"r²SCAN+rVV10": 0.48, "r²SCAN": 0.49, "PBEsol": 0.57, "LDA": 0.59, "HSE06": 0.53, "methods_agree_on_the_sign": "yes"}, "the wurtzite phase's d33 with its plane clamped, in pm/V": {"r²SCAN+rVV10": 2.11, "r²SCAN": 2.1, "PBEsol": 2.82, "LDA": 2.91, "HSE06": 2.35, "methods_agree_on_the_sign": "yes"}, "the wurtzite phase's thickness coupling kt², in %": {"r²SCAN+rVV10": 5.3, "r²SCAN": 5.2, "PBEsol": 6.5, "LDA": 7.0, "HSE06": 5.8, "methods_agree_on_the_sign": "yes"}, "the wurtzite phase's C33, in GPa": {"r²SCAN+rVV10": -11, "r²SCAN": -10, "PBEsol": -18, "LDA": -22, "HSE06": -15, "methods_agree_on_the_sign": "yes"}}, "r²SCAN+rVV10_structure_of_the_wurtzite_phase": {"cell_A": [[9.707, 0.0, 0.0], [0.0, 11.208, 0.0], [0.0, 0.0, 10.129]], "fractional_positions": {"Al": "0.9986 0.0063 0.0003; 0.1614 0.2501 0.9999; 0.9923 0.0022 0.5027; 0.1535 0.2526 0.5032; 0.9943 0.1704 0.7517; 0.1572 0.4155 0.7505; 0.0009 0.6702 0.2558; 0.9930 0.4978 0.5053; 0.9902 0.6629 0.7472; 0.3308 0.1743 0.2619; 0.5058 0.4099 0.2582; 0.5090 0.2489 0.4998; 0.5081 0.9214 0.2576; 0.5055 0.9141 0.7460; 0.8359 0.2486 0.9960; 0.6747 0.9985 0.5042; 0.8338 0.2499 0.5058; 0.6746 0.1654 0.7463; 0.8364 0.4167 0.7515; 0.6673 0.5002 0.9980; 0.8369 0.9183 0.2552; 0.6770 0.5003 0.5054; 0.8344 0.7503 0.5016; 0.6772 0.6689 0.7523", "Ga": "0.9988 0.1644 0.2519; 0.1613 0.4124 0.2513; 0.9982 0.4977 0.9983; 0.1574 0.9193 0.2551; 0.1552 0.7518 0.5064; 0.1600 0.9214 0.7490; 0.3324 0.4943 0.0064; 0.5030 0.7485 0.9969; 0.5118 0.7509 0.5051; 0.6698 0.1619 0.2568; 0.8375 0.7492 0.0025; 0.8385 0.9150 0.7483", "Sc": "0.1549 0.7514 0.9914; 0.3320 0.0015 0.0076; 0.5035 0.2534 0.0015; 0.3332 0.9972 0.4831; 0.3286 0.1657 0.7365; 0.5052 0.4179 0.7396; 0.3317 0.6716 0.2453; 0.3281 0.4937 0.4861; 0.3332 0.6674 0.7414; 0.6734 0.9970 0.9935; 0.8354 0.4136 0.2459; 0.6683 0.6692 0.2437", "N": "0.9947 0.0013 0.1888; 0.1669 0.2461 0.1899; 0.9951 0.1650 0.4456; 0.1434 0.4101 0.4419; 0.9970 0.0096 0.6890; 0.1466 0.2564 0.6891; 0.9986 0.1691 0.9409; 0.1643 0.4122 0.9411; 0.0090 0.5115 0.1900; 0.1538 0.7561 0.1965; 0.9933 0.6611 0.4443; 0.1456 0.9154 0.4462; 0.9974 0.4999 0.6937; 0.1476 0.7529 0.7015; 0.9858 0.6566 0.9312; 0.1554 0.9287 0.9409; 0.3371 0.0065 0.2237; 0.4985 0.2470 0.2095; 0.3291 0.1857 0.4526; 0.5201 0.4121 0.4485; 0.3375 0.9850 0.6903; 0.5150 0.2412 0.6866; 0.3230 0.1744 0.9423; 0.5037 0.4274 0.9429; 0.3385 0.4857 0.2082; 0.5003 0.7680 0.1886; 0.3327 0.6785 0.4559; 0.5205 0.9142 0.4425; 0.3176 0.4906 0.6888; 0.5195 0.7523 0.6966; 0.3363 0.6606 0.9527; 0.4989 0.9097 0.9314; 0.6710 0.9961 0.2004; 0.8331 0.2391 0.1833; 0.6725 0.1631 0.4506; 0.8335 0.4133 0.4521; 0.6689 0.0006 0.6942; 0.8338 0.2522 0.6936; 0.6792 0.1713 0.9320; 0.8293 0.4127 0.9436; 0.6555 0.4928 0.1845; 0.8473 0.7580 0.1957; 0.6755 0.6620 0.4480; 0.8349 0.9154 0.4448; 0.6846 0.5089 0.6926; 0.8350 0.7494 0.6887; 0.6715 0.6639 0.9445; 0.8507 0.9121 0.9398"}}, "run_times": ["one phase's search with PET-MAD, and its r²SCAN+rVV10 relaxations in our DFT code, 2 runs (96 atoms): 165 to 194 s each on 8 vCPUs (AMD EPYC).", "r²SCAN+rVV10 relaxations and responses to fields and strains, for 1 phase, in our DFT code (96 atoms): 84 s on one H200.", "the phases relaxed again in r²SCAN, in our DFT code, with steps from PET-MAD (96 atoms): 53 s on 8 vCPUs (AMD EPYC).", "r²SCAN relaxations and responses to fields and strains, for 1 phase, in our DFT code (96 atoms): 58 s on one H200.", "the phases relaxed again in PBEsol, in our DFT code, with steps from PET-MAD (96 atoms): 46 s on 8 vCPUs (AMD EPYC).", "PBEsol relaxations and responses to fields and strains, for 1 phase, in our DFT code (96 atoms): 55 s on one H200.", "the phases relaxed again in LDA, in our DFT code, with steps from PET-MAD (96 atoms): 56 s on 8 vCPUs (AMD EPYC).", "LDA relaxations and responses to fields and strains, for 1 phase, in our DFT code (96 atoms): 43 s on one H200.", "HSE06 relaxations and responses to fields and strains, for 1 phase, in our DFT code (96 atoms): 141 s on one H200."]}